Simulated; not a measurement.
{"formula": "AgZn2InTe4", "space_group": "I-42m", "property": "doping limits", "method": {"name": "r²SCAN+rVV10 supercells of the charged native defects, at one k-point, corrected for their size, and set against HSE06's band edges", "program": "VASP 6.6.1, with our DFT code for the band edges and the permittivity, and pydefect 0.10.1 for the correction", "known_error": "Where two crystals' limits differed by 0.75 eV or more, the one with the lower value had reached the higher measured carrier density in 26 of 26 p-type pairs, mostly against three oxides, and 36 of 47 n-type ones, and in wide gaps the limits can be too hopeful by 0.7 eV or more."}, "notes": ["The limits are from vacancies of Ag, Zn, In and Te; interstitial Ag, Zn, In and Te; the antisites Te on Ag, Te on Zn, Te on In, Ag on Te, Zn on Te, Zn on Ag, In on Te, In on Ag, In on Zn, Ag on Zn, Ag on In and Zn on In. Net charges are in brackets, with any spin. With its electrons paired, each is taken at its usual charges, or, if it has none, at growing charges of both signs, up to one that is too great for it, and beyond 4 only as far as its ions' full charges lead. Unpaired electrons are tried where one of those states has a level for them. A listed state needn't be the defect's stable one anywhere in the gap, and at a high charge may include carriers that the host traps beside it. The supercell has 48 atoms, and its images lie 11.7 Å apart. There, at one mean-value k-point, away from Γ, VASP relaxed 84 defect structures with PBEsol, and then, with r²SCAN+rVV10, each defect's best at each charge that it held. A relaxation stops, often at its first step in the second functional, once it is predicted to gain under 4 meV more in the first or 8 meV in the second, and that gain is counted. One that runs out of steps may have up to 50 meV left. The size correction (after Kumagai and Oba) uses a static permittivity of 11.1 to 11.4 by axis.", "A limit is the Fermi level at which the first of these native defects costs nothing, and says nothing of whether a dopant dissolves or is shallow.", "The remaining notes are on the crystal's structure and ground state.", "r²SCAN+rVV10 puts Cu's and Ag's filled d levels too high, so such a compound's gap is typically 0.6 to 1.1 eV too narrow, and can close.", "With spin–orbit coupling a gap in r²SCAN+rVV10 is usually too narrow, so it needn't be nearer the real one than the gap without."], "caution": "Some of these results are doubtful; see the notes after them.", "structure": {"cell": {"a": 6.259, "c": 12.526}, "sites": [["Ag", "2a", 0, 0, 0], ["Zn", "4d", 0, 0.5, 0.25], ["In", "2b", 0, 0, 0.5], ["Te", "8i", 0.2472, 0.2472, 0.1335]], "relaxed_in": "r²SCAN+rVV10", "starting_structure": "a calculated one from the Materials Project"}, "values": {"host_band_gap_eV": 1.53, "p_type_limit_above_valence_band_eV": 0.24, "n_type_limit_below_conduction_band_eV": 0.55, "growth_for_these_limits": "the best for each doping"}, "ground_state": {"method": "r²SCAN+rVV10", "program": "our DFT code", "energy_above_hull_meV_per_atom": 10, "magnetic_order": "none"}, "notes_on_the_results": {"notes": ["Aligned by the mean electrostatic potential, HSE06's valence-band top lies 0.26 eV below r²SCAN+rVV10's, and its conduction-band bottom 0.20 eV above r²SCAN+rVV10's, whose gap is 1.07 eV with the supercell's settings. These values leave out spin–orbit coupling, which narrows the ground state's gap by 0.24 eV. The chemical potentials are bounded by the crystal's competing phases, calculated in our DFT code with r²SCAN+rVV10 at 0 K. Any lower form of its own formula is ignored. These energies put the crystal 10 meV per atom above its competing phases of other formulas, which is within the functional's error, so it is taken as level with them, which narrows the chemical potentials' range or fixes them.", "p-type limit: 0.24 eV, counted from the valence-band top into the gap. With the Fermi level there, In on Zn (+) costs nothing. By HSE06's edges that is too near the edge to tell whether p-type doping is hindered. This is with chemical potentials, counted from the elements at 0 K, of −0.12 eV for Ag, −1.07 eV for Zn, −1.18 eV for In and 0.00 eV for Te, in equilibrium with elemental Te, solid ZnTe from the Materials Project, solid AgInTe₂ from the Materials Project and solid Ag₂Te from the Materials Project.", "In that growth, with the Fermi level at the valence-band top, the formation energies, in the order in which the donors would pin it, are −0.24 eV for In on Zn (+), −0.20 eV for Zn on Ag (+), 0.04 eV for In on Ag (2+), 0.41 eV for interstitial Ag (+), 1.15 eV for interstitial Zn (2+), 1.20 eV for Te on Zn (2+), 1.94 eV for Te on Ag (3+), 2.07 eV for interstitial In (3+), 1.52 eV for Te on Ag (2+, spin 1/2), 1.90 eV for the Te vacancy (2+), 2.92 eV for Ag on Te (3+), 0.98 eV for Te on In (+), 3.00 eV for In on Te (3+), 2.16 eV for interstitial In (2+, spin 1/2), 1.15 eV for Te on Zn (+, spin 1/2), 1.18 eV for In on Ag (+, spin 1/2), 1.32 eV for Te on Ag (+), 2.95 eV for Ag on Te (2+, spin 1/2), 3.04 eV for In on Te (2+, spin 1/2), 3.34 eV for Zn on Te (2+), 2.13 eV for interstitial Zn (+, spin 1/2), 2.16 eV for Ag on Te (+), 2.31 eV for the Te vacancy (+, spin 1/2), 2.43 eV for interstitial In (+), 3.11 eV for In on Te (+) and 3.51 eV for Zn on Te (+, spin 1/2). Where a defect costs more at a greater charge, by these energies it never takes that charge with the Fermi level in the gap. In on Zn (+) has 4 Te at 2.82 Å, where Zn had 4 Te at 2.65 Å.", "n-type limit: 0.55 eV, counted from the conduction-band bottom into the gap. With the Fermi level there, the Ag vacancy (−), Zn on In (−) and Ag on Zn (−) cost nothing. This is with chemical potentials, counted from the elements at 0 K, of 0.00 eV for Ag, −0.72 eV for Zn, −0.60 eV for In and −0.35 eV for Te, in equilibrium with elemental Ag, solid ZnTe from the Materials Project and solid AgInTe₂ from the Materials Project.", "In that growth, with the Fermi level at the conduction-band bottom, the formation energies, in the order in which the acceptors would pin it, are −0.55 eV for the Ag vacancy (−), −0.55 eV for Zn on In (−), −0.54 eV for Ag on Zn (−), −0.70 eV for the Zn vacancy (2−), −0.41 eV for Ag on In (2−), 0.02 eV for the In vacancy (3−), 0.44 eV for the In vacancy (2−, spin 1/2), 0.29 eV for Ag on In (−, spin 1/2), 0.55 eV for the Zn vacancy (−, spin 1/2), 1.60 eV for the Te vacancy (2−), 2.93 eV for Ag on Te (3−), 1.21 eV for In on Zn (−), 3.62 eV for In on Te (3−), 2.47 eV for Ag on Te (2−, spin 1/2), 2.61 eV for In on Te (2−, spin 1/2), 2.87 eV for Zn on Te (2−), 2.91 eV for interstitial Te (2−), 1.89 eV for the Te vacancy (−, spin 1/2), 2.12 eV for Ag on Te (−), 2.33 eV for In on Te (−), 2.73 eV for Zn on Te (−, spin 1/2) and 2.78 eV for interstitial Te (−, spin 1/2). Where a defect costs more at a greater charge, by these energies it never takes that charge with the Fermi level in the gap. For interstitial Te (3−) there is only a rough estimate from PBEsol, by which it would pin the Fermi level later. Around the Ag vacancy (−), its 4 nearest Te (at first 2.75 Å away) move about 0.2 Å inwards.", "Te on Zn (4+), Te on Zn (3+), Te on In (3+), Te on In (2+), Zn on Te (4+), Zn on Te (3+), In on Te (5+) and In on Te (4+) are left out, since each doesn't hold that charge here, and takes electrons from the valence band or from distant atoms. Zn on Te (4−) and Zn on Te (3−) are left out, since each doesn't hold that charge here, and gives electrons to the conduction band or to distant atoms. Whether a defect holds a charge was tested only in PBEsol or r²SCAN, so a state that is left out might be held with the Fermi level between r²SCAN's band edge and HSE06's. The p-type limit lies beyond r²SCAN's own band edge, so such a state could pin the Fermi level sooner. A hole or an electron in a wide orbital that is made of a band's own states is taken to move with that band's edge from r²SCAN to HSE06. The formation energies above include that change, which is 0.26 eV for the Zn vacancy (−, spin 1/2) and 0.40 eV for In on Te (3−)."]}, "run_times": {"this_property": ["Our DFT code, r²SCAN single point, 2 runs (8 atoms): 7 s (36 k-points) and 28 s (147 k-points) on 4 vCPUs.", "Our DFT code, r²SCAN single point with band energies, 2 runs (8 atoms, 36 k-points): 11 s (bands at 10 k-points) and 14 s (bands at 39 k-points) on 4 vCPUs (Intel Xeon 6975P-C).", "Our DFT code, HSE06 single point with band energies (8 atoms, 75 k-points, bands at 3 k-points): 88 s on 16 vCPUs (AMD EPYC).", "Our DFT code, r²SCAN single point with band energies (8 atoms, 75 k-points, bands at 4 k-points): 11 s on 4 vCPUs (AMD EPYC).", "Our DFT code, r²SCAN DFPT Γ-point phonons, permittivity and Born charges with their ground state (8 atoms, 5×5×5 k-mesh, 7×7×7 k-mesh for the density and further k-points of its own for the field's response): 1.7 min on 16 vCPUs (AMD EPYC).", "pydefect, finite-size charge corrections, 135 runs: 1 to 3 s each on 4 vCPUs, summing to 5.5 min.", "Its runs, timed or not, include those on the perfect crystal, and any on an element, but not those behind its hull of competing phases."]}}